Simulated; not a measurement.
{"formula": "LiSnCl3", "space_group": "R3c", "property": "effective masses", "method": {"name": "r²SCAN+rVV10 without spin–orbit coupling or phonons, as the bare bands' conductivity masses, averaged over each edge's carriers at 300 K", "program": "The DFT code and BoltzTraP2 26.3.1", "known_error": "We have no test on bands as narrow as its holes', whose masses depend strongly on the functional, and whose real carriers often hop as small polarons, while in our tests the electrons' masses of 12 semiconductors were 8% off HSE06's."}, "notes": ["A carrier's mass is the harmonic mean over directions.", "The distance to the next band is the least at one k-point, among the states within 0.1 eV of the edge.", "Spin–orbit coupling on its heavy atoms can change the masses markedly.", "Coordinates of k are in the reciprocal axes of the conventional cell.", "The remaining notes are on the crystal's structure and ground state.", "The gap of a halide in r²SCAN+rVV10 is typically 25 to 35% too narrow, by our tests."], "values": {"electron_mass_mₑ": 1.0, "electron_density_of_states_mass_mₑ": 2.2, "effective_density_of_conduction_states_at_300_K_per_cm3": 8.2e+19, "conduction_bottom_at": "zone-boundary point k = (0, 0.5, 1)", "distance_to_the_next_conduction_band_eV": 0.51, "hole_mass_mₑ": 6.8, "hole_masses_by_direction_mₑ": {"in the ab plane": 8.6, "along c": 4.9}, "hole_density_of_states_mass_mₑ": 19, "effective_density_of_valence_states_at_300_K_per_cm3": 2e+21, "valence_top_at": "near k = (0.06, 0.17, 1.39)", "distance_to_the_next_valence_band_eV": 0.0}, "structure": {"cell": {"a": 6.91, "c": 17.615}, "sites": [["Li", "6a", 0, 0, 0], ["Sn", "6a", 0, 0, 0.1951], ["Cl", "18b", 0.0125, 0.4348, 0.2636]], "relaxed_in": "r²SCAN+rVV10", "starting_structure": "a calculated one from the Materials Project"}, "ground_state": {"method": "r²SCAN+rVV10", "program": "dft", "energy_above_hull_meV_per_atom": 19, "magnetic_order": "none"}, "run_times": {"this_property": ["r²SCAN+rVV10 single point with band energies, 3 runs (10 atoms, 50 k-points): from 5 s (bands at 10 k-points) to 9 s (bands at 32 k-points) on 4 vCPUs, summing to 22 s.", "r²SCAN+rVV10 single point with band energies, 4 runs (10 atoms, 50 k-points): from 12 s (bands at 320 k-points) to 28 s (bands at 259 k-points) on 16 vCPUs (Intel Xeon), summing to 74 s.", "BoltzTraP2, band interpolation and Boltzmann transport (10 atoms, 4 bands, 458 irreducible k-points): 12 s on 4 vCPUs (AMD EPYC).", "Together these used 22 vCPU-minutes."]}}